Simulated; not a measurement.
{"formula": "Sn", "space_group": "Fd-3m", "property": "relaxed structure and ground state", "method": {"name": "rev-vdW-DF2", "program": "VASP 6.6.1", "in_general": "The crystal is relaxed with density functional theory in VASP, a plane-wave PAW code, using rev-vdW-DF2, a nonlocal van der Waals functional, with spin. DFT starts from a learned potential's guess (PET-MAD or PET-OMat) where that lies near the starting structure, and from the starting structure too where the guess goes far. A few collinear magnetic orders are tried wherever a moment survives, and the relaxation keeps the starting symmetry unless such an order lowers it. All this is at 0 K, for perfectly ordered crystals, without zero-point energy, spin–orbit coupling or a Hubbard U. VASP gives the energies, forces and stresses, and our own optimiser moves the atoms and the cell, with the stress corrected for the finite cutoff."}, "notes": ["Formation energy: 0.000 eV per atom, from grey Sn (space group Fd-3m)."], "values": {"volume_Å3_per_atom": 36.03, "density_g_per_cm3": 5.47, "formation_energy_eV_per_atom": 0.0, "band_gap_eV": 0.0, "magnetic_order": "none"}, "structure": {"origin_choice": 2, "cell": {"a": 6.606}, "sites": [["Sn", "8a", 0.125, 0.125, 0.125]], "relaxed_in": "rev-vdW-DF2", "starting_structure": "a measured one from the Crystallography Open Database", "before_relaxation": {"space_group": "Fd-3m", "origin_choice": 2, "cell": {"a": 6.491}, "sites": [["Sn", "8a", 0.125, 0.125, 0.125]]}}, "measured": ["Measured at an unlisted temperature: a = 6.491 Å (Wyckoff, Crystal Structures, volume 1, 1963; COD 9008568). The relaxed volume is 5.4% larger."], "notes_on_the_results": {"notes": ["Relaxed Sn: space group Fd-3m, 2 atoms in the primitive cell, 36.03 Å³ per atom, 5.47 g/cm³", "Neighbours: Sn has 4 Sn at 2.86 Å [tetrahedron].", "Magnetism: no moments survive from a start with parallel spins.", "Band gap (rev-vdW-DF2): none, as the valence and conduction bands overlap, by at least 0.26 eV. The density of states at the Fermi level, averaged over about 0.1 eV, is 0.07 per eV per atom."]}, "run_times": {"this_calculation": ["VASP, rev-vdW-DF2 single point (2 atoms, 4×4×4 k-mesh, spin-polarised, light settings): 18 s on 16 vCPUs (AMD EPYC).", "The learned potential PET-OMat, finite-difference Hessian to precondition DFT's relaxation, 2 runs (2 atoms): 9 to 12 s each on 4 vCPUs (AMD EPYC).", "VASP, rev-vdW-DF2 relaxation, 2 runs (2 atoms, 3 steps): 57 s (12×12×12 k-mesh) and 67 s (9×9×9 k-mesh) on 16 vCPUs (AMD EPYC).", "VASP, rev-vdW-DF2 single point with band energies (2 atoms, 9×9×9 k-mesh, bands at 275 k-points): 64 s on 16 vCPUs (AMD EPYC).", "Together these used 56 vCPU-minutes."]}}